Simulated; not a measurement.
{"formula": "Cu2MnIn", "space_group": "Fm-3m", "property": "relaxed structure and ground state", "method": {"name": "vdW-DF2", "program": "VASP 6.6.1", "in_general": "The crystal is relaxed with density functional theory in VASP, a plane-wave PAW code, using vdW-DF2, a nonlocal van der Waals functional, with spin. DFT starts from a learned potential's guess (PET-MAD or PET-OMat) where that lies near the starting structure, and from the starting structure too where the guess goes far. A few collinear magnetic orders are tried wherever a moment survives, and the relaxation keeps the starting symmetry unless such an order lowers it. All this is at 0 K, for perfectly ordered crystals, without zero-point energy, spin–orbit coupling or a Hubbard U. VASP gives the energies, forces and stresses, and our own optimiser moves the atoms and the cell, with the stress corrected for the finite cutoff.", "caveats": ["This functional's exchange is a GGA's, which makes a magnetic insulator's gap far too narrow, or closes it. In our test rev-vdW-DF2 gave NiCl₂ 1.0 eV, where HSE06 gave 4.2."]}, "notes": ["This functional's exchange is a GGA's, which makes a magnetic insulator's gap far too narrow, or closes it. In our test rev-vdW-DF2 gave NiCl₂ 1.0 eV, where HSE06 gave 4.2."], "structure": {"cell": {"a": 6.402}, "sites": [["Cu", "8c", 0.25, 0.25, 0.25], ["Mn", "4a", 0, 0, 0], ["In", "4b", 0.5, 0.5, 0.5]], "relaxed_in": "vdW-DF2", "starting_structure": "a measured one from the Crystallography Open Database", "before_relaxation": {"space_group": "Fm-3m", "cell": {"a": 6.187}, "sites": [["Cu", "8c", 0.25, 0.25, 0.25], ["Mn", "4a", 0, 0, 0], ["In", "4b", 0.5, 0.5, 0.5]]}}, "values": {"volume_Å3_per_atom": 16.4, "density_g_per_cm3": 7.52, "formation_energy_eV_per_atom": 0.151, "band_gap_eV": 0.0, "magnetic_order": "ferromagnetic", "net_spin_moment_μB_per_formula_unit": 3.74, "largest_atomic_spin_moment_μB": 3.71}, "measured": ["Measured at an unlisted temperature: a = 6.187 Å (Physica Status Solidi, Sectio A: Applied Research 3, 959, 1970; COD 1524976). The relaxed volume is 10.8% larger."], "notes_on_the_results": {"notes": ["Relaxed Cu₂MnIn: space group Fm-3m, 4 atoms in the primitive cell, 16.40 Å³ per atom, 7.52 g/cm³", "Neighbours: Cu has 4 Mn at 2.77 Å, 4 In at 2.77 Å and 6 Cu at 3.20 Å. Mn has 8 Cu at 2.77 Å and 6 In at 3.20 Å. In has 8 Cu at 2.77 Å and 6 Mn at 3.20 Å.", "Formation energy: 0.151 eV per atom, from fcc Cu (space group Fm-3m), antiferromagnetic γ-Mn (space group I4/mmm, not its usual form) and tetragonal In (space group I4/mmm).", "Magnetism: ferromagnetic, with a net moment of 3.74 μB per formula unit (μ₀M = 0.665 T). The moments within atomic spheres, whose radii are about 0.4 of each atom's shortest bond and so grow with it, are Mn 3.71, In −0.04 μB.", "This is the lowest state found from five collinear starts. On the structure relaxed from parallel spins, rougher runs with fewer k-points give the states these energies in meV per Mn, by the share of Mn–Mn pairs that are opposed: parallel, 0; 1/3 at 4.53 Å and 1/3 at 6.40 Å, +48; 2/3 at 4.53 Å and none at 6.40 Å, +59; half at 4.53 Å and all at 6.40 Å, +131. With each relaxed and with the full k-points, the best other state lies 46 meV per Mn higher. The list leaves out further states, from +141 up.", "Band gap (vdW-DF2): none, so it is a metal. The density of states at the Fermi level, averaged over about 0.1 eV, is 0.41 per eV per atom. Its spin polarisation is 19%, in favour of the minority spin."]}, "run_times": {"this_calculation": ["VASP, vdW-DF2 single point, 7 runs (spin-polarised): from 18 s (4 atoms, 4×4×4 k-mesh, light settings) to 2.5 min (8 atoms, 256 k-points, light settings) on 16 vCPUs, summing to 7.8 min.", "VASP, vdW-DF2 single point, 2 runs (16 atoms, 128 k-points, spin-polarised, light settings): 3.4 min each on 32 vCPUs.", "The learned potential PET-OMat, finite-difference Hessian to precondition DFT's relaxation, 4 runs: from 5 s (4 atoms) to 7 s (8 atoms) on 4 vCPUs (AMD EPYC), summing to 23 s.", "VASP, vdW-DF2 relaxation, 4 runs (spin-polarised): from 2.8 min (4 atoms, 7×7×7 k-mesh, 3 steps) to 8.3 min (8 atoms, 360 k-points, 5 steps) on 16 vCPUs, summing to 22 min.", "VASP, vdW-DF2 single point with band energies (4 atoms, 12×12×12 k-mesh, bands at 72 k-points, spin-polarised): 1.9 min on 16 vCPUs (Intel Xeon).", "Together these used 12 vCPU-hours."]}}